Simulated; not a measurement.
{"title": "Ge₂H₆(g) → Ge₂H₅* + H*, at the two atoms of one dimer (bare Si and bare Ge) on Si(001)-2×1", "sort": "dissociative adsorption", "process": "epitaxy on Si from the vapour, or its doping, pretreatment or contamination", "equation": "Ge₂H₆(g) → Ge₂H₅* + H*", "surface": "Si(001)-2×1: rows of dimers, eight to a cell. It is clean. The site is the two atoms of one dimer (Si and Ge), which are bare. In the equation, * marks a group on the surface.", "molecules": ["digermane"], "series": [{"series": "dissociative adsorption, as the reaction changes (crystal: Si; face: (001)-2×1; cover of the other sites: none; at the two atoms of one dimer (bare Si and bare Ge))", "what_changes": "the reaction", "here": "Ge₂H₆(g) → Ge₂H₅* + H*"}, {"series": "dissociative adsorption, as the site's atoms change (reaction: Ge₂H₆(g) → Ge₂H₅* + H*; crystal: Si; face: (001)-2×1; cover of the other sites: none; site: the two atoms of one dimer)", "what_changes": "the site's atoms", "here": "at the two atoms of one dimer (bare Si and bare Ge)"}, {"series": "dissociative adsorption, as the cover of the other sites changes (reaction: Ge₂H₆(g) → Ge₂H₅* + H*; crystal: Si; face: (001)-2×1; at the two atoms of one dimer (bare Si and bare Ge))", "what_changes": "the cover of the other sites", "here": "none"}, {"series": "dissociative adsorption, as the site changes (reaction: Ge₂H₆(g) → Ge₂H₅* + H*; crystal: Si; face: (001)-2×1; cover of the other sites: none; site's atoms: Si and Ge)", "what_changes": "the site", "here": "at the two atoms of one dimer (bare Si and bare Ge)"}], "method": {"slab": "The slab has 7 atomic layers, and was built at the bulk's r²SCAN+rVV10 lattice constants. Its lowest two layers are held, as is the underside's ending of H. The top's reconstruction and cover were chosen, and weren't tested against others. For this record DFT relaxed all but the 64 held atoms of the slab's 144 (GeSi₁₁₁H₃₂), in a periodic cell of 15.37 by 15.37 Å at 90° (2.36 nm²) that is 27.5 Å high.", "dft": "Plane-wave PAW DFT in our DFT code, with a cutoff of 510 eV (around which the plane waves fade out), the single k-point (0.25, 0.25), Gaussian smearing of 0.02 eV and a dipole correction. Each gas is one molecule in a box, at the same cutoff. Structures were converged on r²SCAN+rVV10's own forces, to 0.03 eV/Å unless a doubt says otherwise, by our optimiser, in which a learned potential only chooses the next point. Each energy is then a single point with a search for lower electronic states, magnetic ones included. The values in HSE06-D3(BJ), rev-vdW-DF2 and RPBE are such single points on r²SCAN+rVV10's structures, and not those methods' own minima or saddles. RPBE has no dispersion term, so can put a state that dispersion binds, as it does a large adsorbed molecule, far too high.", "search": "Paths were searched with the potential PET-MAD (PET-MAD-S 1.6, learned from r²SCAN without spin), with D3(BJ) added. From 2 choices of reacting atoms it relaxed 224 poses with the bonds half made, tried to climb from 38 of them to saddles, and drove the bonds from 36 other starts, and found 10 paths, repeats included. The choices were of these sorts: Ge₂H₅ goes to the Si atom and H to the Ge atom; Ge₂H₅ goes to the Ge atom and H to the Si atom. Some of those tries were on this slab with its other bare atoms of group IV capped by H, since the potential can let them catch the fragments. A saddle from there was only a first guess on the bare slab. 2 of the lowest paths were then tried in DFT. The record gives one that runs downhill from the gas if there is one, and otherwise the lowest, preferring those without side reactions. Each saddle has a negative curvature in DFT, and was followed down on both sides. A lower path, or another reaction altogether, may exist. Any barrier between the gas and the path's start wasn't searched for in DFT.", "zero_point_terms": "They are harmonic, from the vibrations of 15 atoms at and around the reacting bonds, with all the others held. Each is for r²SCAN+rVV10's own states, and needn't suit a method whose value is between others.", "warnings": "The optimiser's points go through the program's interface for dynamics, which can warn of a trajectory's energy whenever the search jumps to an unrelated structure. A real change of electronic state at a given structure shows against its single point, and is then listed as a doubt."}, "known_errors": ["This sort of step missed our check against measurements. Against 3 measured activation energies of hydrides' and HCl's sticking on Si(001) and Ge(001), with zero-point terms added and the lowest of our mechanisms for each, r²SCAN+rVV10 was off by 0.33 eV on average (98% of their mean size), and too low in each. On the same structures the error was 0.26 eV (77%) in HSE06-D3(BJ), 0.21 eV (62%) in rev-vdW-DF2, 0.19 eV (57%) in RPBE. An apparent activation energy of sticking is only a rough measure of the saddle's energy from the gas.", "In 94 random steps of this kind, a second search with two to four times the tries found a path more than 0.1 eV lower, or one with no barrier, in 6, where barriers averaged 1.0 eV. Six slower ones hadn't ended, and neither search can find a mechanism that wasn't among its routes.", "On our structures, mostly of non-metals, VASP's single points repeated 133 of r²SCAN+rVV10's barriers to 0.008 eV on average (1% of their mean size), and 159 reaction energies to 0.012 eV (1%). A finer k-mesh moved such values by under 0.01 eV on average (under 1%), and by 0.17 eV at most.", "Energies are electronic ones, extrapolated to no smearing, with no zero-point, thermal or entropy terms and no spin–orbit coupling. They hold for this slab and coverage, and the slab's size wasn't varied for this case."], "doubts": ["Some of these results are doubtful; see the notes after them."], "reacting_bonds": {"site_and_mechanism": "Ge₂H₅ goes to the Ge atom and H to the Si atom", "bonds_to_form": ["Ge146–Ge12", "H147–Si11"], "bonds_to_break": ["Ge146–H147"]}, "outcome": "One saddle was found on the path.", "values": [{"quantity": "barrier", "definition": "The energy of the saddle less that of the adsorbed complex. The path itself starts 0.11 eV above the latter, and no barrier between those two was calculated.", "eV": {"r²SCAN+rVV10": 0.41, "HSE06-D3(BJ)": 0.47, "rev-vdW-DF2": 0.44, "RPBE": 0.33}, "agreement": "The slab's 3 methods with dispersion span 0.06 eV, or 15% of r²SCAN+rVV10's value.", "zero_point_term_to_add_eV": {"r²SCAN+rVV10": -0.03}}, {"quantity": "saddle's energy from the gas", "definition": "The energy of the saddle less that of the reactants apart. It's negative where the saddle lies below the gas's level.", "eV": {"r²SCAN+rVV10": -0.36, "HSE06-D3(BJ)": -0.5, "rev-vdW-DF2": -0.28, "RPBE": 0.36}, "agreement": "The slab's 3 methods with dispersion agree on the sign, and span 0.22 eV, or 61% of r²SCAN+rVV10's value. RPBE, without dispersion, has the opposite sign to r²SCAN+rVV10.", "zero_point_term_to_add_eV": {"r²SCAN+rVV10": -0.02}}, {"quantity": "reverse barrier", "definition": "The energy of the saddle less that of the path's end.", "eV": {"r²SCAN+rVV10": 2.1, "HSE06-D3(BJ)": 2.12, "rev-vdW-DF2": 1.91, "RPBE": 1.81}, "agreement": "The slab's 3 methods with dispersion span 0.21 eV, or 10% of r²SCAN+rVV10's value.", "zero_point_term_to_add_eV": {"r²SCAN+rVV10": -0.04}}, {"quantity": "largest rise", "definition": "Each method's own largest rise from one state to a later one, between the reactants and the products, among the states that it calculated. In r²SCAN+rVV10 it's from the adsorbed complex to the saddle.", "eV": {"r²SCAN+rVV10": 0.41, "HSE06-D3(BJ)": 0.47, "rev-vdW-DF2": 0.44, "RPBE": 0.36}, "agreement": "The slab's 3 methods with dispersion span 0.06 eV, or 15% of r²SCAN+rVV10's value.", "zero_point_term_to_add_eV": {"r²SCAN+rVV10": -0.03}}, {"quantity": "adsorption energy", "definition": "The energy of the adsorbed complex less that of the reactants apart. It's negative where the gas binds, before it reacts. Only places near the reacting sites were searched.", "eV": {"r²SCAN+rVV10": -0.77, "HSE06-D3(BJ)": -0.97, "rev-vdW-DF2": -0.72, "RPBE": 0.03}, "agreement": "The slab's 3 methods with dispersion agree on the sign, and span 0.25 eV, or 32% of r²SCAN+rVV10's value.", "zero_point_term_to_add_eV": {"r²SCAN+rVV10": 0.01}}, {"quantity": "reaction energy", "definition": "The energy of the path's end less that of the reactants apart. It's negative where the step releases energy. The product is the minimum in which this path ends, and may not be the lowest.", "eV": {"r²SCAN+rVV10": -2.47, "HSE06-D3(BJ)": -2.62, "rev-vdW-DF2": -2.19, "RPBE": -1.45}, "agreement": "The slab's 3 methods with dispersion agree on the sign, and span 0.43 eV, or 17% of r²SCAN+rVV10's value. RPBE, without dispersion, has the same sign as r²SCAN+rVV10.", "zero_point_term_to_add_eV": {"r²SCAN+rVV10": 0.02}}], "rate_constants": {"about": "log₁₀ of rates in s⁻¹ over one saddle at one site, by harmonic transition-state theory. Each takes its method's energies, and r²SCAN+rVV10's quantum vibrations of the atoms that the zero-point terms cover, with those under 50 cm⁻¹ raised to that. The spread is that of the methods with dispersion. It isn't the whole error, since tunnelling, other paths, anharmonic motion and the other atoms' entropy are left out. None is given where a barrier is too low for the theory, or from a molecule that the method binds by under 3kT. They haven't been checked against measurements, and aren't rates of growth or etching.", "tables": [{"of": "From the gas over the saddle. It's for a free site and an ideal gas at 1 Torr, and holds while adsorbed molecules mostly desorb again. None is given where they would mostly fill the site.", "rates": [{"celsius": 400, "log10_per_second": {"r²SCAN+rVV10": 3.7, "HSE06-D3(BJ)": null, "rev-vdW-DF2": 3.1, "RPBE": -1.7}}, {"celsius": 600, "log10_per_second": {"r²SCAN+rVV10": 3.3, "HSE06-D3(BJ)": 4.0, "rev-vdW-DF2": 2.8, "RPBE": -0.9}, "spread_in_decades": 1.2}, {"celsius": 800, "log10_per_second": {"r²SCAN+rVV10": 3.0, "HSE06-D3(BJ)": 3.6, "rev-vdW-DF2": 2.6, "RPBE": -0.4}, "spread_in_decades": 1.0}, {"celsius": 1000, "log10_per_second": {"r²SCAN+rVV10": 2.9, "HSE06-D3(BJ)": 3.4, "rev-vdW-DF2": 2.5, "RPBE": 0.0}, "spread_in_decades": 0.9}]}, {"of": "From the adsorbed complex over the saddle. The molecule can desorb instead, so this doesn't rank gases by how readily they react.", "rates": [{"celsius": 400, "log10_per_second": {"r²SCAN+rVV10": 9.6, "HSE06-D3(BJ)": 9.1, "rev-vdW-DF2": 9.3, "RPBE": null}, "spread_in_decades": 0.5}, {"celsius": 600, "log10_per_second": {"r²SCAN+rVV10": 10.2, "HSE06-D3(BJ)": 9.9, "rev-vdW-DF2": 10.0, "RPBE": null}, "spread_in_decades": 0.3}, {"celsius": 800, "log10_per_second": {"r²SCAN+rVV10": 10.6, "HSE06-D3(BJ)": 10.3, "rev-vdW-DF2": 10.5, "RPBE": null}, "spread_in_decades": 0.3}, {"celsius": 1000, "log10_per_second": {"r²SCAN+rVV10": 10.9, "HSE06-D3(BJ)": 10.7, "rev-vdW-DF2": 10.8, "RPBE": null}, "spread_in_decades": 0.2}]}, {"of": "Backwards from the path's end over the saddle.", "rates": [{"celsius": 400, "log10_per_second": {"r²SCAN+rVV10": -2.1, "HSE06-D3(BJ)": -2.2, "rev-vdW-DF2": -0.6, "RPBE": 0.1}, "spread_in_decades": 1.6}, {"celsius": 600, "log10_per_second": {"r²SCAN+rVV10": 1.5, "HSE06-D3(BJ)": 1.4, "rev-vdW-DF2": 2.6, "RPBE": 3.2}, "spread_in_decades": 1.2}, {"celsius": 800, "log10_per_second": {"r²SCAN+rVV10": 3.8, "HSE06-D3(BJ)": 3.7, "rev-vdW-DF2": 4.7, "RPBE": 5.1}, "spread_in_decades": 1.0}, {"celsius": 1000, "log10_per_second": {"r²SCAN+rVV10": 5.3, "HSE06-D3(BJ)": 5.2, "rev-vdW-DF2": 6.1, "RPBE": 6.5}, "spread_in_decades": 0.9}]}]}, "notes": ["HSE06-D3(BJ)'s values are less sure, since the program warned of the surface before the step, the saddle, the path's end and the adsorbed complex (dispersion reference change)."], "states": {"about": "All of these are r²SCAN+rVV10's, unless a key names another method. An atom's number is its place in the cell, and a bonded neighbour is any atom within about 1.3 times the sum of the covalent radii, which at a saddle can be a mere contact. Energies count from the surface before the step, with any arriving gas far away. An imaginary wavenumber is from DFT's curvature along a direction that the optimiser's model gave, so its size is a lower limit. Stiff vibrations are the harmonic ones above 1300 cm⁻¹, of the atoms around the reacting bonds alone. Bader's charges are left out where their basins were doubtful, and on a slab with covalent bonds between like atoms, where their signs can mislead. Löwdin's are on another scale, and are too positive by the electrons that their orbitals miss, as their mean shows. A slab's gap and edges are those of the whole thin slab at its k-points, surface states and underside included, so they aren't the material's own. Those points omit Γ, so they can overstate even the slab's gap, and serve only to compare states. Where a molecule has no bound empty level, its LUMO is a state of its box. The dipole is the whole cell's, and is positive where its positive end is on top.", "in_order": [{"state": "the surface before the step", "is": "a minimum", "bonded_neighbours_Å": {"Si11": "Si23 2.33, Si27 2.33, Ge12 2.45", "Ge12": "Si11 2.45, Si24 2.47, Si28 2.47"}, "loewdin_charges_e": {"Si11": 0.27, "Ge12": -0.16, "mean of all atoms": 0.04}, "gap_eV": {"r²SCAN+rVV10": 0.59, "HSE06-D3(BJ)": 0.97}, "band_edges_from_the_vacuum_eV": {"r²SCAN+rVV10": {"highest_filled": -5.33, "lowest_empty": -4.74}, "HSE06-D3(BJ)": {"highest_filled": -5.49, "lowest_empty": -4.53}}, "dipole_e_Å": -0.3}, {"state": "the arriving gas", "is": "a molecule of Ge₂H₆", "lengths_Å": {"Ge146–H147": 1.52}, "stiff_vibrations_per_cm": [2136, 2141, 2145, 2146, 2155, 2156], "bonded_neighbours_Å": {"Ge146": "H148 1.52, H149 1.52, H147 1.52, Ge145 2.40", "H147": "Ge146 1.52"}, "loewdin_charges_e": {"Ge146": 0.28, "H147": -0.04, "mean of all atoms": 0.04}, "homo_lumo_gap_eV": {"r²SCAN+rVV10": 6.99, "HSE06-D3(BJ)": 7.16}}, {"state": "the adsorbed complex", "is": "a minimum off the path, the lowest that was found with the gas whole, which may lie at another site", "energy_eV": -0.77, "lengths_Å": {"Ge146–H147": 1.53, "H148–Si11": 1.73, "Ge146–Si11": 3.15}, "stiff_vibrations_per_cm": [1710, 2130, 2137, 2157, 2162, 2169], "bonded_neighbours_Å": {"Si11": "H148 1.73, Si27 2.35, Si23 2.35, Ge12 2.50", "Ge146": "H149 1.52, H147 1.53, H148 1.63, Ge145 2.41", "H147": "Ge146 1.53", "H148": "Ge146 1.63, Si11 1.73"}, "loewdin_charges_e": {"Si11": 0.24, "Ge146": 0.4, "H147": 0.0, "H148": -0.06, "mean of all atoms": 0.04}, "gap_eV": {"r²SCAN+rVV10": 0.62, "HSE06-D3(BJ)": 1.0}, "dipole_e_Å": 0.15, "other_bonds_since_the_reactants": "Si11–H148 formed"}, {"state": "the path's start", "is": "a minimum", "energy_eV": -0.66, "lengths_Å": {"Ge146–Ge12": 3.75, "H147–Si11": 1.73, "Ge146–H147": 1.63}}, {"state": "the saddle", "is": "a saddle", "energy_eV": -0.36, "lengths_Å": {"Ge146–Ge12": 2.99, "H147–Si11": 1.57, "Ge146–H147": 1.91}, "angles_deg": {"H147–Ge146–Ge12": 77, "Ge146–H147–Si11": 116}, "imaginary_wavenumber_per_cm": 150, "stiff_vibrations_per_cm": [1802, 1981, 2065, 2117, 2141, 2148], "bonded_neighbours_Å": {"Si11": "H147 1.57, Si27 2.35, Si23 2.37, Ge12 2.48, Ge146 2.95", "Ge12": "Si28 2.43, Si24 2.45, Si11 2.48, Ge146 2.99", "Ge146": "H148 1.52, H149 1.54, H147 1.91, Ge145 2.42, Ge12 2.99, Si11 2.95", "H147": "Si11 1.57, Ge146 1.91"}, "loewdin_charges_e": {"Si11": 0.2, "Ge12": -0.23, "Ge146": 0.38, "H147": -0.04, "mean of all atoms": 0.04}, "gap_eV": {"r²SCAN+rVV10": 0.64, "HSE06-D3(BJ)": 1.02}, "dipole_e_Å": 0.15}, {"state": "the path's end", "is": "a minimum", "energy_eV": -2.47, "lengths_Å": {"Ge146–Ge12": 2.42, "H147–Si11": 1.49, "Ge146–H147": 4.02}, "stiff_vibrations_per_cm": [1697, 2061, 2096, 2124, 2131, 2157], "bonded_neighbours_Å": {"Si11": "H147 1.49, Si27 2.36, Si23 2.36, Ge12 2.45", "Ge12": "Si28 2.40, Si24 2.40, Si11 2.45, Ge146 2.42", "Ge146": "H149 1.53, H148 1.53, Ge12 2.42, Ge145 2.42", "H147": "Si11 1.49"}, "loewdin_charges_e": {"Si11": 0.18, "Ge12": -0.04, "Ge146": 0.2, "H147": -0.04, "mean of all atoms": 0.04}, "gap_eV": {"r²SCAN+rVV10": 0.63, "HSE06-D3(BJ)": 1.01}, "dipole_e_Å": 0.09, "other_bonds_since_the_reactants": "Si16–H151 formed"}]}, "structures": {"about": "Positions in Å of the reacting groups and the atoms that hold them, with the vacuum along +z. The slab is periodic in its plane, so two bonded atoms may be printed a cell apart. The minima and saddles are r²SCAN+rVV10's.", "the path's start": "Si11 8.55 7.70 14.72; Ge12 10.95 7.68 15.40; Si16 10.53 11.53 14.52; Si23 7.80 5.68 13.79; Si24 11.42 5.86 13.80; Si27 7.80 9.71 13.77; Si28 11.43 9.50 13.81; Ge145 9.32 9.43 18.62; Ge146 8.03 7.59 17.75; H147 7.66 7.88 16.20; H148 8.71 6.23 17.72; H149 6.60 7.47 18.29; H150 10.05 8.89 19.84; H151 10.31 9.92 17.58; H152 8.36 10.53 19.03", "the saddle": "Si11 8.48 7.71 14.78; Ge12 10.91 7.72 15.25; Si16 10.53 11.53 14.56; Si23 7.81 5.67 13.80; Si24 11.43 5.82 13.79; Si27 7.81 9.71 13.75; Si28 11.42 9.55 13.74; Ge145 10.83 9.99 17.98; Ge146 9.16 8.30 17.60; H147 7.92 7.77 16.25; H148 9.50 6.91 18.12; H149 7.80 8.74 18.18; H150 12.01 9.28 18.65; H151 11.31 10.63 16.66; H152 10.26 11.11 18.86", "the path's end": "Si11 8.30 7.71 14.96; Ge12 10.75 7.73 14.99; Si16 10.56 11.54 14.73; Si23 7.81 5.71 13.81; Si24 11.44 5.78 13.77; Si27 7.80 9.69 13.79; Si28 11.39 9.62 13.66; Ge145 12.27 10.55 17.24; Ge146 11.75 8.19 17.15; H147 7.83 7.72 16.38; H148 13.11 7.52 17.33; H149 10.88 7.86 18.36; H150 13.60 10.95 16.58; H151 11.20 11.40 16.34; H152 12.08 11.28 18.57"}, "notes_on_the_results": {"doubts": ["One of the potential's lowest adsorbed complexes reacted as DFT relaxed it, by this step or another, so there may be a way with no barrier, or a deeper well before the saddle."]}, "run_times": ["relaxations with the learned potential PET-MAD and D3(BJ) (144 atoms): 45 s on 8 vCPUs (Intel Xeon).", "r²SCAN+rVV10 relaxation in our DFT code, with the learned potential PET-MAD choosing the steps, 5 runs (144 to 152 atoms): 59 to 352 s each on 16 vCPUs (AMD EPYC).", "r²SCAN+rVV10 single point in our DFT code, with a search for lower electronic states, 8 runs (144 to 152 atoms): 119 to 300 s each on 16 vCPUs (AMD EPYC).", "search for the step's paths with the learned potential PET-MAD and D3(BJ), 2 runs (152 to 166 atoms): 5,935 to 7,615 s each on 16 vCPUs (AMD EPYC).", "r²SCAN+rVV10 relaxation of a molecule in our DFT code, with the learned potential PET-MAD choosing the steps (8 atoms): 21 s on 8 vCPUs (AMD EPYC).", "r²SCAN+rVV10 single point of a molecule in our DFT code, with a search for lower electronic states (8 atoms): 20 s on 8 vCPUs (AMD EPYC).", "r²SCAN+rVV10 search for saddles and their ends in our DFT code, with the learned potential PET-MAD choosing the steps (152 atoms): 1,037 s on 16 vCPUs (AMD EPYC).", "rev-vdW-DF2 single point of a molecule in our DFT code, with a search for lower electronic states (8 atoms): 14 s on 8 vCPUs (AMD EPYC).", "RPBE single point of a molecule in our DFT code, with a search for lower electronic states (8 atoms): 6 s on 8 vCPUs (AMD EPYC).", "HSE06-D3(BJ) single point of a molecule in our DFT code, with a search for lower electronic states (8 atoms): 18 s on 8 vCPUs (AMD EPYC).", "rev-vdW-DF2 single point in our DFT code, with a search for lower electronic states (144 atoms): 59 s on 16 vCPUs (AMD EPYC).", "RPBE single point in our DFT code, with a search for lower electronic states (144 atoms): 53 s on 16 vCPUs (AMD EPYC).", "HSE06-D3(BJ) single point in our DFT code, with a search for lower electronic states (144 atoms): 22 s on one H200.", "rev-vdW-DF2 single points on 3 structures in our DFT code, with a search for lower electronic states (152 atoms): 262 s on 16 vCPUs (AMD EPYC).", "RPBE single points on 3 structures in our DFT code, with a search for lower electronic states (152 atoms): 179 s on 16 vCPUs (AMD EPYC).", "HSE06-D3(BJ) single points on 3 structures in our DFT code, with a search for lower electronic states (152 atoms): 74 s on one H200.", "r²SCAN+rVV10 force constants by finite differences in our DFT code, 4 runs (144 to 152 atoms): 510 to 1,191 s each on 16 vCPUs (AMD EPYC).", "r²SCAN+rVV10 force constants by finite differences in our DFT code (8 atoms): 106 s on 8 vCPUs (AMD EPYC)."]}